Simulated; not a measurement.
{"formula": "Mn4Se5S", "space_group": "C2/m", "property": "relaxed structure and formation energy", "method": {"name": "r²SCAN", "program": "dft", "known_error": "On magnetic metals in our tests, it missed measured formation enthalpies by 0.08 eV per atom and volumes by 2% on average. Its competing phases and elements may have used any of our builds. Put on one zero, their energies agreed within 0.13 meV per atom in nine of ten, but about one magnetic run in fifty ended in another state."}, "notes": ["A learned potential took the relaxation's first steps, and DFT finished it. No distortion of lower symmetry was looked for, except any that an order of spins or orbitals brings, so the crystal may be unstable against one.", "The hull is built from a list of measured and predicted phases of these elements, in the same method. Most of those were relaxed by a learned potential and then loosely by DFT, which in a few left the potential's cell as it was.", "In our tests the cohesive energies of 22 transition metals missed by 0.4 eV per atom on average, and a compound carries its elements' errors in proportion.", "The states at the Fermi level are averaged over about 0.1 eV.", "A label such as Mn1 counts that element's sites, in the structure's order.", "Our list of phases has no other structure of this formula, so none was compared.", "Without a U, r²SCAN can turn an insulating sulfide or selenide with moments into a metal, as r²SCAN did GaV₄S₈ in our tests, though most such metals had no gap in HSE06 either.", "r²SCAN can give a metal moments that are too large, or that the real one lacks, and can choose the wrong order.", "r²SCAN's large moments on Mn made several metals' volumes over 5% too large in our tests."], "structure": {"cell": {"a": 16.07, "b": 3.617, "c": 7.403, "beta": 103.23}, "sites": [["Mn", "4i", 0.167, 0, 0.593], ["Mn", "4i", 0.4969, 0, 0.247], ["Se", "2a", 0, 0, 0], ["Se", "4i", 0.3359, 0, 0.6447], ["Se", "4i", 0.3353, 0, 0.1782], ["S", "2c", 0, 0, 0.5]], "relaxed_in": "r²SCAN", "before_relaxation": {"source": "a calculated one from the Alexandria database", "space_group": "C2/m", "cell": {"a": 15.951, "b": 3.586, "c": 7.366, "beta": 102.77}, "sites": [["Mn", "4i", 0.1659, 0, 0.5908], ["Mn", "4i", 0.4974, 0, 0.2483], ["Se", "2a", 0, 0, 0], ["Se", "4i", 0.3353, 0, 0.649], ["Se", "4i", 0.3363, 0, 0.1775], ["S", "2c", 0, 0, 0.5]]}}, "values": {"formation_energy_eV_per_atom": -0.763, "energy_above_hull_meV_per_atom": 54, "cohesive_energy_eV_per_atom": 3.61, "band_gap_eV": 0.0, "states_at_fermi_level_per_eV_per_atom": 0.28, "unenhanced_sommerfeld_coefficient_mJ_per_K2_per_mol_of_atoms": 0.67, "density_g_per_cm3": 5.13, "volume_Å3_per_atom": 20.94, "magnetic_order": "ferromagnetic", "kind_of_order_is_decided_in_this_method": true, "net_moment_μB_per_formula_unit": 16.0, "dimensions_of_bonding": 3, "is_polar": false, "nearest_neighbours_Å": {"Mn–Se": 2.48, "Mn–S": 2.6}, "neighbours": {"Mn1": "5 Se (2 at 2.48, 2 at 2.52 and 1 at 2.65 Å) and 1 S at 2.61 Å [MnSe₅S octahedron, angles 87 to 94°]", "Mn2": "4 Se (1 at 2.53, 2 at 2.58 and 1 at 2.62 Å) and 2 S at 2.60 Å [MnSe₄S₂ octahedron, angles 86 to 92°]", "Se1": "4 Mn at 2.58 Å", "Se2": "4 Mn (2 at 2.52, 1 at 2.62 and 1 at 2.65 Å)", "Se3": "3 Mn (2 at 2.48 and 1 at 2.53 Å)", "S": "6 Mn (4 at 2.60 and 2 at 2.61 Å)"}, "shortest_distances_of_other_pairs_Å": {"Mn–Mn": 3.61}, "lowest_mixture_of_other_formulas": [{"formula": "MnSe2", "space_group": "P-3m1", "share_of_atoms": 0.6, "formation_energy_eV_per_atom": -0.675, "structure_is_by_analogy": true}, {"formula": "MnS", "space_group": "F-43m", "share_of_atoms": 0.2, "formation_energy_eV_per_atom": -1.12, "structure_is_from": "the Materials Project"}, {"formula": "MnSe", "space_group": "F-43m", "share_of_atoms": 0.2, "formation_energy_eV_per_atom": -0.94, "structure_is_from": "the Materials Project"}], "energy_above_that_mixture_meV_per_atom": 54}, "notes_on_the_results": {"notes": ["Through its 5 Se and 1 S, Mn1 shares edges with 8 Mn, and corners with 2 Mn (Mn–S/Se–Mn 171 to 180°). Through its 4 Se and 2 S, Mn2 shares edges with 8 Mn, and corners with 5 Mn (Mn–Se/S–Mn 171 to 180°).", "The formation energy is relative to antiferromagnetic δ-Mn (lower in r²SCAN than its usual form), trigonal Se and orthorhombic S₈.", "The MnSe₂ in the mixture lies 46 meV per atom below a measured form, which is in space group Pa-3 (COD 1010097).", "The MnS in the mixture lies 45 meV per atom below its usual form, which is in space group Fm-3m (COD 9008675).", "The MnSe in the mixture lies 40 meV per atom below its usual form, which is in space group Fm-3m (COD 1541251).", "Its electrons could fill whole bands, but these overlap the next by at least 0.97 eV."]}, "run_times": {"relaxation_and_ground_state": ["The learned potential PET-OMat, first guess at the structure, which DFT may not use (10 atoms): 11 s on 4 vCPUs (AMD EPYC).", "r²SCAN single point (10 atoms, 60 k-points, spin-polarised): 15 s on 4 vCPUs (AMD EPYC).", "r²SCAN single point, 31 runs (spin-polarised): from 8 s (10 atoms, 240 k-points, light settings) to 52 s (20 atoms, 245 k-points) on 16 vCPUs (AMD EPYC), summing to 8.9 min.", "r²SCAN relaxation, 3 runs (spin-polarised): from 26 s (10 atoms, 192 k-points, 6 steps) to 47 s (20 atoms, 100 k-points, 6 steps) on 16 vCPUs (AMD EPYC), summing to 1.7 min.", "r²SCAN single point with band energies, 3 runs (10 atoms, 450 k-points, spin-polarised): from 19 s (bands at 26 k-points) to 44 s (bands at 282 k-points) on 16 vCPUs (AMD EPYC), summing to 82 s.", "Together these used 3.2 vCPU-hours."]}}